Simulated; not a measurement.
{"formula": "Ta2O5", "space_group": "C2/c", "property": "Raman spectrum", "method": {"name": "harmonic modes at Γ, from force constants, Born charges and Raman tensors by perturbation theory in r²SCAN, with Placzek's formula for a powder's areas at 532 nm and 300 K, off resonance", "program": "The DFT code, with our own scripts for the modes, their symmetries and their areas", "known_error": "In our tests on 40 insulators, half of 110 measured Raman lines were met within 1.4%, and nine in ten within 7%; the line of largest area was the one that is measured strongest in 8 of 10 crystals (whose spectra we took from memory), and no efficiency was set against a measured one."}, "notes": ["Strongest means of largest area. Widths aren't calculated, and a narrow line may stand taller.", "The values leave out spin–orbit coupling.", "The remaining notes are on the crystal's structure and ground state.", "In a wide-gap oxide of Ti, V, Nb, Ta, Mo or W, the gap in r²SCAN is typically 0 to 15% below the measured edge of absorption, by our tests."], "structure": {"cell": {"a": 12.82, "b": 4.867, "c": 5.534, "beta": 103.83}, "sites": [["Ta", "8f", 0.1402, 0.2463, 0.2654], ["O", "4e", 0, 0.1031, 0.25], ["O", "8f", 0.1102, 0.4453, 0.9751], ["O", "8f", 0.2049, 0.0706, 0.6275]], "relaxed_in": "r²SCAN", "starting_structure": "a calculated one from the Open Quantum Materials Database"}, "values": {"lines_allowed_by_symmetry": 21, "strongest_line_cm-1": 712, "strongest_line_percent_of_area": 23, "strongest_line_efficiency_1e-9_per_cm_per_sr": 690, "total_efficiency_1e-9_per_cm_per_sr": 3000, "lines": [{"frequency_cm-1": 85, "symmetry": "Ag", "area_percent_of_strongest": 61, "kinetic_energy_and_motion": "Ta 92%"}, {"frequency_cm-1": 88, "symmetry": "Bg", "area_percent_of_strongest": 22, "kinetic_energy_and_motion": "Ta 95%"}, {"frequency_cm-1": 99, "symmetry": "Bg", "area_percent_of_strongest": 31, "kinetic_energy_and_motion": "Ta 97%"}, {"frequency_cm-1": 147, "symmetry": "Ag", "area_percent_of_strongest": 23, "kinetic_energy_and_motion": "Ta 65%, O 35%"}, {"frequency_cm-1": 233, "symmetry": "Ag", "area_percent_of_strongest": 26, "kinetic_energy_and_motion": "O 54%, Ta 46%"}, {"frequency_cm-1": 315, "symmetry": "Ag", "area_percent_of_strongest": 25, "kinetic_energy_and_motion": "O 95%"}, {"frequency_cm-1": 474, "symmetry": "Ag", "area_percent_of_strongest": 36, "kinetic_energy_and_motion": "O 91%; stretches Ta–O"}, {"frequency_cm-1": 712, "symmetry": "Ag", "area_percent_of_strongest": 100, "kinetic_energy_and_motion": "O 95%; stretches Ta–O"}, {"frequency_cm-1": 958, "symmetry": "Bg", "area_percent_of_strongest": 2, "kinetic_energy_and_motion": "O 99%; stretches Ta–O"}], "other_lines_cm-1": [183, 227, 247, 288, 378, 382, 444, 447, 455], "optical_modes_by_where_symmetry_allows_them": {"Raman": "10Ag + 11Bg", "infrared": "9Au + 9Bu"}, "mean_electronic_permittivity": 5.14}, "measured": ["Measured on Ta2O5 (phase not stated): electronic permittivity 4.8.", "Measured on Ta2O5 (phase not stated): electronic permittivity 4.84 (from refractive index squared).", "Measured on Ta2O5 (phase not stated): electronic permittivity 4.84 (refractive index squared)."], "ground_state": {"method": "r²SCAN", "program": "dft", "energy_above_hull_meV_per_atom": 0, "magnetic_order": "none"}, "notes_on_the_results": {"notes": ["Of the 21 lines, 9 are described in full, and 3 of the highest aren't listed at all. What is described has about 74% of the area, and takes in the 8 strongest.", "A separate calculation of its harmonic spectrum, by frozen waves, found no imaginary mode at its own wavevectors."]}, "run_times": {"this_property": ["r²SCAN DFPT Γ-point phonons, permittivity and Born charges with their ground state (14 atoms, 60 k-points, 96-point k-mesh for the field's response in a reduced basis): 5.9 min on 16 vCPUs (Intel Xeon).", "r²SCAN DFPT Raman tensors and χ⁽²⁾ with their ground state (14 atoms, 48 k-points, 6×6×6 k-mesh for the field's response in a reduced basis): 7.4 min on 16 vCPUs (AMD EPYC).", "Together these used 3.6 vCPU-hours."]}}